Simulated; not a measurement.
{"formula": "Ag3GeF8", "space_group": "C222", "property": "relaxed structure and formation energy", "method": {"name": "r²SCAN", "program": "dft", "known_error": "On oxides and halides in our tests, it missed measured formation enthalpies by 0.07 eV per atom and volumes by 1% on average. Its competing phases and elements may have used any of our builds. Put on one zero, their energies agreed within 0.13 meV per atom in nine of ten, but about one magnetic run in fifty ended in another state."}, "notes": ["The hull is built from a list of measured and predicted phases of these elements, in the same method. Most of those were relaxed by a learned potential and then loosely by DFT, which in a few left the potential's cell as it was.", "In our tests the cohesive energies of 22 transition metals missed by 0.4 eV per atom on average, and a compound carries its elements' errors in proportion.", "The states at the Fermi level are averaged over about 0.1 eV.", "A label such as Ag1 counts that element's sites, in the structure's order.", "The formation energy is relative to fcc Ag, diamond Ge and F₂ molecules.", "Our list of phases has no other structure of this formula, so none was compared.", "Without a U, r²SCAN can turn an insulating oxide or halide with moments into a metal.", "r²SCAN can give a metal moments that are too large, or that the real one lacks, and can choose the wrong order."], "caution": "Some of these results are doubtful; see the notes after them.", "structure": {"cell": {"a": 5.557, "b": 10.67, "c": 6.798}, "sites": [["Ag", "2a", 0, 0, 0], ["Ag", "4k", 0.25, 0.25, 0.7567], ["Ge", "2d", 0, 0, 0.5], ["F", "4g", 0, 0.202, 0], ["F", "4h", 0, 0.1726, 0.5], ["F", "8l", 0.2267, 0.0054, 0.6876]], "relaxed_in": "r²SCAN", "before_relaxation": {"source": "a calculated one from the Alexandria database", "space_group": "C222", "cell": {"a": 5.65, "b": 10.977, "c": 6.895}, "sites": [["Ag", "2a", 0, 0, 0], ["Ag", "4k", 0.25, 0.25, 0.7565], ["Ge", "2d", 0, 0, 0.5], ["F", "4g", 0, 0.1987, 0], ["F", "4h", 0, 0.1715, 0.5], ["F", "8l", 0.2269, 0.0061, 0.6878]]}}, "values": {"formation_energy_eV_per_atom": -1.812, "energy_above_hull_meV_per_atom": 61, "cohesive_energy_eV_per_atom": 3.44, "band_gap_eV": 0.0, "states_at_fermi_level_per_eV_per_atom": 0.44, "unenhanced_sommerfeld_coefficient_mJ_per_K2_per_mol_of_atoms": 1.03, "density_g_per_cm3": 4.52, "volume_Å3_per_atom": 16.79, "magnetic_order": "ferromagnetic", "kind_of_order_is_decided_in_this_method": false, "net_moment_μB_per_formula_unit": 1.0, "dimensions_of_bonding": 3, "is_polar": false, "nearest_neighbours_Å": {"Ge–F": 1.79, "Ag–F": 2.15}, "neighbours": {"Ag1": "6 F (2 at 2.15 and 4 at 2.47 Å, the nearest two 180° apart)", "Ag2": "6 F (2 at 2.22, 2 at 2.38 and 2 at 2.65 Å)", "Ge": "6 F (4 at 1.79 and 2 at 1.84 Å) [GeF₆ octahedron]", "F1": "3 Ag (1 at 2.15 and 2 at 2.22 Å)", "F2": "1 Ge at 1.84 Å and 2 Ag at 2.38 Å", "F3": "1 Ge at 1.79 Å and 2 Ag at 2.47 and 2.65 Å"}, "shortest_distances_of_other_pairs_Å": {"Ag–Ge": 3.4, "Ag–Ag": 3.43}, "lowest_mixture_of_other_formulas": [{"formula": "Ag2GeF6", "space_group": "P2_1/c", "share_of_atoms": 0.75, "formation_energy_eV_per_atom": -2.054, "structure_is_from": "Alexandria"}, {"formula": "AgF2", "space_group": "Pbca", "share_of_atoms": 0.25, "formation_energy_eV_per_atom": -1.328, "structure_is_from": "the Materials Project"}], "energy_above_that_mixture_meV_per_atom": 61}, "notes_on_the_results": {"notes": ["DFT reaches this structure both by itself and after a learned potential has taken the relaxation's first steps. No distortion of lower symmetry was looked for, except any that an order of spins or orbitals brings, so the crystal may be unstable against one.", "Another state ties with parallel spins, which are shown by convention.", "In a separate calculation of its elastic constants at 0 K, a strain lowered the structure's energy, so it came out mechanically unstable. These values are for it undistorted.", "Through its 6 F, Ag1 shares edges with 4 Ag and 2 Ge. Through its 6 F, Ag2 shares edges with 2 Ag and 2 Ge, and corners with 4 Ag (Ag–F–Ag 139 to 153°). Through its 6 F, Ge shares edges with 6 Ag.", "The magnetic order is undecided, since the lowest states are too close to rank with confidence.", "Its Fermi level lies about 0.5 eV below a gap of about 1.8 eV, with 1 hole between them for every 12 atoms."]}, "run_times": {"relaxation_and_ground_state": ["The learned potential PET-MAD, first guess at the structure, which DFT may not use (12 atoms): 12 s on 4 vCPUs (AMD EPYC).", "r²SCAN single point, 7 runs (12 atoms): from 15 s (144 k-points, light settings) to 26 s (180 k-points, spin-polarised, light settings) on 4 vCPUs (AMD EPYC), summing to 2.6 min.", "r²SCAN single point, 10 runs (spin-polarised): from 15 s (24 atoms, 80 k-points, light settings) to 48 s (24 atoms, 90 k-points, light settings) on 16 vCPUs (AMD EPYC), summing to 4.1 min.", "r²SCAN relaxation, 2 runs (12 atoms, spin-polarised): 14 s (72 k-points, 5 steps) and 43 s (240 k-points, 7 steps) on 16 vCPUs (AMD EPYC).", "r²SCAN single point with band energies, 2 runs (12 atoms, 480 k-points, spin-polarised): 28 s (bands at 23 k-points) and 44 s (bands at 217 k-points) on 16 vCPUs (AMD EPYC).", "Together these used 1.8 vCPU-hours."]}}